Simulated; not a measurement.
{"formula": "BaAsF5", "space_group": "Pbcm", "property": "refractive index and optical absorption", "method": {"name": "r²SCAN by independent particles, moved to HSE06's gap, without excitons, local fields, phonons or spin–orbit coupling", "program": "dft", "known_error": "In our tests on 54 crystals with direct gaps over 1.2 eV, it missed the refractive index measured below the gap by 3% on average, while Abbe numbers were about a quarter too high, and absorption near the edge was often only half the measured."}, "notes": ["The onsets rest on HSE06's gap, which is too narrow in such halides, and leave out excitons, which lower a real edge and so take back part of that error. In our tests on five, that gap lay from 1.5 eV under the measured edge of absorption to 0.3 above it.", "Coordinates of k are in the reciprocal axes of the conventional cell.", "The remaining notes are on the crystal's structure and ground state.", "The gap of a halide in r²SCAN is typically 25 to 35% too narrow, by our tests."], "structure": {"cell": {"a": 4.672, "b": 9.219, "c": 11.017}, "sites": [["Ba", "4c", -0.016, 0.25, 0], ["As", "4d", 0.3785, 0.5636, 0.25], ["F", "4d", 0.1123, 0.7053, 0.25], ["F", "8e", 0.1223, 0.011, 0.6214], ["F", "8e", 0.4678, 0.1877, 0.12]], "relaxed_in": "r²SCAN", "starting_structure": "a guess, made by putting other elements into another crystal's structure, and relaxing or resizing it with learned potentials"}, "values": {"refractive_index_at_long_wavelengths": 1.57, "electronic_permittivity": 2.46, "refractive_index_at_589_nm": 1.58, "refractive_index_at_589_nm_by_polarisation": {"along a": 1.57, "along b": 1.57, "along c": 1.62}, "birefringence_at_long_wavelengths": 0.05, "birefringence_at_589_nm": 0.052, "abbe_number": 53, "onset_of_direct_absorption_at_1_per_μm_eV": 6.92, "onset_above_band_gap_eV": 0.18, "onset_of_direct_absorption_at_10_per_μm_eV": 7.05, "direct_absorption_at_589_nm_per_μm": 0, "efficiency_of_an_ideal_solar_cell_0.5_μm_thick_by_direct_absorption_percent": 0.0}, "ground_state": {"method": "r²SCAN", "program": "dft", "energy_above_hull_meV_per_atom": 0, "magnetic_order": "none"}, "notes_on_the_results": {"notes": ["Every transition is moved up by 0.97 eV, which makes the least direct gap 6.75 eV, as in HSE06. That is also its band gap, to within 0.02 eV.", "The transition across r²SCAN's least direct gap, at the zone-boundary point k = (0.5, 0, 0), is weak: its Kane energy 2|p|²/m is 0.02 eV, as a mean over polarisations (0.00 along a, 0.05 along b and 0.00 along c). The first transition at that point whose mean Kane energy is 1 eV or more lies 0.23 eV higher.", "Some polarisation reaches 1 per μm at 6.90 eV, and at 7.00 eV all of them do, a spread of 0.11 eV. By axis, it is first reached at 6.95 eV along a, 6.90 eV along b and 7.00 eV along c.", "Up to 14 eV, the mean ε₂, smoothed, has peaks of 3.7 at 8.2 eV, 2.5 at 11.2 eV and 2.9 at 12.6 eV."]}, "run_times": {"this_property": ["HSE06 single point with band energies (28 atoms, 12 k-points, bands at 4 k-points): 32 s on 16 vCPUs (AMD EPYC).", "r²SCAN single point with independent-particle optics, 2 runs (28 atoms, 40 k-points): 34 s (1 k-point for the optics, 84 empty bands) and 26 min (123 empty bands) on 4 vCPUs (AMD EPYC).", "Together these used 1.9 vCPU-hours."]}}